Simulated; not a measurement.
{"formula": "FeV2O4", "space_group": "Fd-3m", "property": "relaxed structure and ground state", "method": {"name": "LDA", "program": "dft", "in_general": "The crystal is relaxed with density functional theory in a plane-wave PAW code, using LDA, the local density approximation, with spin. DFT starts from a learned potential's guess (PET-MAD or PET-OMat) where that lies near the starting structure, and from the starting structure too where the guess goes far. A few collinear magnetic orders are tried wherever a moment survives, and the relaxation keeps the starting symmetry unless such an order lowers it. All this is at 0 K, for perfectly ordered crystals, without zero-point energy, spin–orbit coupling, a Hubbard U or long-range dispersion forces.", "caveats": ["The ground state's runs didn't search the filling of the open d or f shell, so a state of lower energy, perhaps with a gap, may have been missed.", "Its PAW files were made for PBE, and in tests two programs' LDA formation energies typically differed by 0.01 eV per atom, and by 0.02 in oxides."]}, "structure": {"origin_choice": 2, "cell": {"a": 8.132}, "sites": [["Fe", "8a", 0.125, 0.125, 0.125], ["V", "16d", 0.5, 0.5, 0.5], ["O", "32e", 0.2579, 0.2579, 0.2579]], "relaxed_in": "LDA", "starting_structure": "a measured one from the Crystallography Open Database", "before_relaxation": {"space_group": "Fd-3m", "origin_choice": 2, "cell": {"a": 8.453}, "sites": [["Fe", "8a", 0.125, 0.125, 0.125], ["V", "16d", 0.5, 0.5, 0.5], ["O", "32e", 0.261, 0.261, 0.261]]}}, "values": {"volume_Å3_per_atom": 9.6, "density_g_per_cm3": 5.48, "formation_energy_eV_per_atom": -2.142, "band_gap_eV": 0.0, "magnetic_order": "ferrimagnetic", "net_spin_moment_μB_per_formula_unit": 1.69, "largest_atomic_spin_moment_μB": 2.76}, "measured": ["Measured at an unlisted temperature: a = 8.453 Å (Reuter et al., Zeitschrift für anorganische und allgemeine Chemie, 1969; COD 9012329). The relaxed volume is 11.0% smaller. In the measured cell, the relaxed fractional coordinates put every atom within 0.05 Å of its measured place."], "notes_on_the_results": {"notes": ["Relaxed FeV₂O₄: space group Fd-3m, 14 atoms in the primitive cell, 9.60 Å³ per atom, 5.48 g/cm³", "Neighbours: Fe has 4 O at 1.87 Å [FeO₄ tetrahedron]. V has 6 O at 1.97 Å [VO₆ octahedron, angles 86 to 94°]. O has 1 Fe at 1.87 Å and 3 V at 1.97 Å. The shortest V–V distance is 2.88 Å, Fe–V 3.37 Å and Fe–Fe 3.52 Å.", "Formation energy: −2.142 eV per atom, from hcp Fe (space group P6_3/mmc; LDA puts this form 160 meV per atom lower than bcc Fe), bcc V (space group Im-3m) and O₂ molecules.", "Magnetism: ferrimagnetic, with a net moment of 1.69 μB per formula unit (μ₀M = 0.292 T). Spins are parallel out to 2.88 Å, and opposed in all of the Fe–V pairs at 3.37 Å and in none of the Fe–Fe pairs at 3.52 Å. The moments within atomic spheres, whose radii are about 0.4 of each atom's shortest bond and so grow with it, are Fe 2.76, V −0.68, O 0.06 μB.", "This is the lowest state found from 23 collinear starts. On the structure relaxed from parallel spins, rougher runs with fewer k-points give the states these energies in meV per Fe or V atom, by the share of Fe–Fe pairs that are opposed: parallel on Fe with V opposed, 0; all at 3.52 Å (0.9 μB on V), +32; half at 3.52 Å (0.9 μB on V), +38; half at 3.52 Å, +43. With each relaxed and with the full k-points, the best other state whose large spins aren't parallel lies 4.5 meV per Fe or V atom higher. The list leaves out further states, from +45 up.", "Band gap (LDA): none, so it is a metal. The density of states at the Fermi level, averaged over about 0.1 eV, is 0.96 per eV per atom. Its spin polarisation is 56%, in favour of the minority spin."]}, "run_times": {"this_calculation": ["LDA single point, 6 runs (spin-polarised): from 17 s (14 atoms, 5×5×5 k-mesh, light settings) to 79 s (14 atoms, 4×4×4 k-mesh) on 4 vCPUs, summing to 4.6 min.", "LDA relaxation, 2 runs (14 atoms, 7×7×7 k-mesh, spin-polarised): 6 s (6 steps) and 41 s (9 steps) on 16 vCPUs.", "LDA single point, 20 runs: from 4 s (14 atoms, 5×5×5 k-mesh, light settings) to 29 s (28 atoms, 64 k-points, spin-polarised, light settings) on 4 vCPUs, summing to 3.1 min.", "LDA single point, 2 runs (spin-polarised): 6 s (28 atoms, 64 k-points, light settings) and 15 s (14 atoms, 9×9×9 k-mesh) on 16 vCPUs (AMD EPYC).", "LDA single point with band energies (14 atoms, 9×9×9 k-mesh, bands at 72 k-points, spin-polarised): 7 s on 16 vCPUs (AMD EPYC).", "Together these used 51 vCPU-minutes."]}}